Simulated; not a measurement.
{"formula": "Y6SeO12", "space_group": "R-3", "property": "point defect", "of": {"defect": "Zr on Y's site"}, "method": {"name": "r²SCAN supercell at one k-point, searched from several starting structures in PBEsol, corrected for its size, and set against HSE06's band edges", "program": "VASP 6.6.1, with our DFT code for the band edges and the permittivity, and pydefect 0.10.1 for the correction"}, "notes": ["Charges from +1 to −1 were calculated, in a supercell of 76 atoms whose images lie 9.7 Å apart. There, at one mean-value k-point, away from Γ, VASP relaxed eleven defect structures with PBEsol, and then, with r²SCAN, the best at each charge that the defect held. A relaxation stops, often at its first step in the second functional, once it is predicted to gain under 4 meV more in the first or 8 meV in the second, and that gain is counted. One that runs out of steps may have up to 50 meV left. The size correction (after Kumagai and Oba) uses a static permittivity of 14.3 to 15.6 by axis.", "Where Zr has a partly filled d or f shell, its levels are less sure, since r²SCAN misplaces such a shell.", "The remaining notes are on the crystal's structure and ground state.", "The gap in r²SCAN is typically 20 to 30% too narrow, by our tests."], "caution": "Some of these results are doubtful; see the notes after them.", "values": {"host_band_gap_eV": 3.92, "stable_charges": [1], "further_charges_may_be_stable": true, "transition_levels": [], "formation_energy_with_fermi_level_at_valence_band_top_eV": {"+1": -1.45}, "formation_energy_with_fermi_level_in_mid_gap_eV": 0.51, "growth_for_these_energies": {"chemical_potentials_from_elements_at_0_K_eV": {"Zr": -10.18, "Y": -8.73}, "in_equilibrium_with": ["the phases into which the crystal would decompose, in its place", "solid Y₂O₃ from the Materials Project", "solid Y₂O₂(SeO₄) (structure by analogy)", "solid Y₂(SeO₃)₃ (structure by analogy)", "solid Y₄Zr₃O₁₂ from the Materials Project"]}}, "structure": {"cell": {"a": 9.664, "c": 9.29}, "sites": [["Y", "18f", 0.045, 0.2554, 0.6456], ["Se", "3a", 0, 0, 0], ["O", "18f", 0.0337, 0.2266, 0.4033], ["O", "18f", 0.0436, 0.1772, 0.8925]], "relaxed_in": "r²SCAN", "starting_structure": "a guess, made by putting other elements into another crystal's structure, and relaxing or resizing it with learned potentials"}, "ground_state": {"method": "r²SCAN", "program": "our DFT code", "energy_above_hull_meV_per_atom": 8, "magnetic_order": "none"}, "notes_on_the_results": {"notes": ["Aligned by the mean electrostatic potential, HSE06's valence-band top lies 0.77 eV below r²SCAN's, and its conduction-band bottom 0.42 eV above r²SCAN's, whose gap is 2.72 eV with the supercell's settings. Unless it is said below, a deep level stays put while those edges move, so its depth changes by that edge's shift.", "At a charge of +1, it has 7 O at 2.05 to 2.57 Å, where Y had 7 O at 2.17 to 2.61 Å. At a charge of −1, it has 7 O at 2.04 to 2.53 Å, where Y had 7 O at 2.17 to 2.61 Å.", "By these energies the crystal can't form from O₂ at 1000 K and 1 bar (−1.10 eV for O), so, of the growths that its competing phases allow, the one that needs the least of that gas is taken, whether or not it is the best. These energies put the crystal 8 meV per atom above its competing phases of other formulas, which is within the functional's error, so it is taken as level with them, which narrows the chemical potentials' range or fixes them.", "The following capture's numbers are only for information, and aren't settled, since the energy of one of its two charges isn't. At a charge of −1 the defect can capture a hole from the valence-band top, which frees 2.15 eV. The atoms then move, by 2.8 amu^½ Å in mass-weighted distance, and give 0.95 eV to phonons, so the emission peaks at 1.20 eV. Of that relaxation, 0.29 eV is the correction for the cell's size, mostly for the ions' polarisation beyond it. The motion and its forces are only those within the cell. By the forces that set off that motion, the phonons' mean energy is 55 meV, and so the Huang–Rhys factor is 17. That makes the band 0.54 eV wide at half its height in the cold, and 0.61 eV at 300 K. The two states' parabolas cross 0.38 eV up, which is the classical barrier to capture without light. Any error in HSE06's gap passes into these energies. This capture is at the level (0/−1), 2.15 eV above the valence-band top and 1.76 eV below the conduction-band bottom. That isn't among the levels above, since the state at a charge of 0 misses being stable by 0.32 eV where it comes nearest. In that state, with one unpaired electron and 83% of the atoms' spin on one Se and five O, it has 7 O at 2.06 to 2.45 Å, where Y had 7 O at 2.17 to 2.61 Å.", "At a charge of −1, but for the move of the conduction-band bottom to HSE06's, electrons are bound hardly more deeply than in the perfect crystal, if at all, and may lie on the host. So that charge isn't counted. Whether a charge more negative than +1 is stable isn't known, since that turns on an energy that this method can't give.", "These numbers aren't settled, and are only for information. With the Fermi level at the valence-band top, the formation energy came out at 1.34 eV at a charge of 0 and 3.50 eV at −1. Counted from the valence-band top, the runs put the level (+1/−1) at 2.47 eV.", "With the Fermi level less than 1.45 eV above the valence-band top its energy is below zero, so it would form until it had pushed the Fermi level back.", "Only the nearest neighbours are listed, so longer bonds may be left out. HSE06 often makes so wide a gap too narrow, by a few tenths of an eV or, in the widest, by over 2 eV, so levels may lie further from one edge or both than is given, and one just inside the true gap may be missed. The edges' error also passes into the formation energies of charged states, and of those with a shallow or localised carrier."], "on_the_method": {"known_error": "Twenty donors' levels were 0.15 eV from measured ones on average, but the seven deeper than 0.1 eV were 0.4 off and the worst 1.4; formation energies were 0.5 eV off for Schottky and Frenkel pairs, nearly all in halides, and a like calculation of neutral oxygen vacancies was 0.8 eV off."}}, "run_times": {"this_property": ["Our DFT code, r²SCAN single point (19 atoms, 54 k-points): 7 s on 4 vCPUs (Intel Xeon).", "Our DFT code, HSE06 single point with band energies (19 atoms, 54 k-points, bands at 1 k-point): 68 s on 16 vCPUs (Intel Xeon).", "Our DFT code, r²SCAN single point with band energies (19 atoms, 100 k-points, bands at 4 k-points): 12 s on 4 vCPUs (Intel Xeon).", "Our DFT code, r²SCAN DFPT Γ-point phonons, permittivity and Born charges with their ground state (19 atoms, 81 k-points, further k-points of its own for the field's response): 54 s on 16 vCPUs (AMD EPYC).", "pydefect, finite-size charge corrections, 11 runs: 2 to 3 s each on 4 vCPUs (AMD EPYC), summing to 31 s.", "Its runs, timed or not, include those on the perfect crystal, and any on an element, but not those behind its hull of competing phases."]}}